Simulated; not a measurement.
{"formula": "C2H8MnN10", "space_group": "P2_1", "property": "magnetic ground state among collinear orders", "method": {"name": "r²SCAN+rVV10", "program": "dft", "known_error": "On insulators without a U in our tests, it told rightly whether a magnet has a net moment or is an antiferromagnet in 124 of 135, missed measured ordered moments by 0.4 μB on average, and gave an order to 9 of 22 that really have none. Its competing phases and elements may have used one too. Put on one zero, their energies agreed within 0.13 meV per atom in nine of ten, but about one magnetic run in fifty ended in another state."}, "notes": ["The moments are spins alone, and a site's is that within a sphere whose radius is about 0.4 of its atom's shortest bond.", "r²SCAN makes azides too stable beside N₂. So an azide can seem stable though the real one would release energy by giving off N₂.", "Without a U, the gap in r²SCAN+rVV10 of a compound with moments on an open d shell can be several times too narrow."], "caution": "Some of these results are doubtful; see the notes after them.", "values": {"magnetic_order": "antiferromagnetic", "kind_of_order_is_decided_in_this_method": true, "net_moment_μB_per_formula_unit": 0.0, "site_moments_μB": {"Mn": [4.08, -4.08]}, "list_of_orders": [{"order": "the ground state's order (spins opposed in all of the Mn–Mn pairs at 6.10 Å, all at 6.12 Å, all at 6.18 Å and none at 6.93 Å)", "energy_meV_per_magnetic_atom": -58}, {"order": "spins opposed in all of the Mn–Mn pairs at 6.10 Å, all at 6.12 Å, none at 6.18 Å and all at 6.93 Å", "energy_meV_per_magnetic_atom": -42}, {"order": "spins opposed in all of the Mn–Mn pairs at 6.10 Å, half at 6.12 Å, half at 6.18 Å and all at 6.93 Å", "energy_meV_per_magnetic_atom": -41}, {"order": "spins opposed in all of the Mn–Mn pairs at 6.10 Å, half at 6.12 Å, half at 6.18 Å and none at 6.93 Å", "energy_meV_per_magnetic_atom": -41}, {"order": "parallel spins", "energy_meV_per_magnetic_atom": 0}]}, "structure": {"cell": {"a": 6.088, "b": 9.895, "c": 6.912, "beta": 93.94}, "sites": [["Mn", "2a", 0.0899, 0.001, 0.2579], ["C", "2a", 0.3766, 0.4044, 0.273], ["C", "2a", 0.5002, 0.1338, 0.8166], ["N", "2a", 0.0268, 0.1224, 0.5105], ["N", "2a", 0.0261, 0.174, 0.0684], ["N", "2a", 0.059, 0.728, 0.4773], ["N", "2a", 0.0705, 0.7731, 0.9691], ["N", "2a", 0.1487, 0.832, 0.4635], ["N", "2a", 0.1669, 0.8736, 0.0121], ["N", "2a", 0.2495, 0.4352, 0.7818], ["N", "2a", 0.4058, 0.4915, 0.733], ["N", "2a", 0.4358, 0.9991, 0.739], ["N", "2a", 0.4382, 0.0495, 0.3146], ["H", "2a", 0.2495, 0.4527, 0.3527], ["H", "2a", 0.3123, 0.3817, 0.126], ["H", "2a", 0.3216, 0.9559, 0.8257], ["H", "2a", 0.359, 0.0113, 0.6036], ["H", "2a", 0.3523, 0.1927, 0.8342], ["H", "2a", 0.3981, 0.6839, 0.2852], ["H", "2a", 0.4072, 0.6204, 0.0447], ["H", "2a", 0.4356, 0.3124, 0.3458]], "relaxed_in": "r²SCAN+rVV10", "starting_structure": "a measured one from the Crystallography Open Database"}, "ground_state": {"method": "r²SCAN+rVV10", "program": "dft", "energy_above_hull_meV_per_atom": 297}, "notes_on_the_results": {"notes": ["By their coarse meshes of k-points, the list's energies can be several meV off.", "Its volume ends 7% smaller than in the measured structure from which it began.", "Spins are opposed in all of the Mn–Mn pairs at 6.09 Å and in all at 6.11 Å. The spins form alternating (1 0 −2) layers, 3.1 Å apart. With its spins parallel, the net moment is 5.00 μB per formula unit, which counts the spin outside the spheres too.", "This is the lowest state found from 12 collinear starts. The list's distances and energies, per Mn, are from rougher runs with fewer k-points, on the structure relaxed from parallel spins. With the two compared states relaxed and with the full k-points, this state lies 60 meV per Mn below parallel spins. The list leaves out further states, from −41 up."]}}